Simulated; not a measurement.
{"formula": "Ba2Mn2AlF11", "space_group": "P3_2", "property": "refractive index and optical absorption", "method": {"name": "r²SCAN+U by independent particles, moved to HSE06's gap, without excitons, local fields, phonons or spin–orbit coupling", "program": "dft", "known_error": "We have no test on magnets, and in our tests on 54 other crystals with direct gaps over 1.2 eV, it missed the refractive index measured below the gap by 3% on average."}, "notes": ["In a magnet one shift for all transitions is crude, and those within an ion's own shell, which colour many such crystals, are missing.", "The onsets share the error of HSE06's gap. We have no test on such salts of divalent manganese, and in our tests on ten ionic halides without moments, to which it gave 4 to 6 eV, HSE06 was 1.1 to 2.6 eV narrower than the measured band gap.", "The remaining notes are on the crystal's structure and ground state.", "In our tests on five chlorides and bromides, the gap in r²SCAN with a U was up to 1.5 eV too narrow. We have tested no fluoride, whose gap may be several eV too narrow.", "r²SCAN+U can choose the wrong magnetic order, or give one to a crystal that really has none."], "values": {"refractive_index_at_long_wavelengths": 1.5, "electronic_permittivity": 2.26, "refractive_index_at_589_nm": 1.51, "birefringence_at_long_wavelengths": 0.003, "birefringence_at_589_nm": 0.003, "abbe_number": 87, "onset_of_direct_absorption_at_1_per_μm_eV": 6.24, "onset_above_band_gap_eV": 0.93, "onset_of_direct_absorption_at_10_per_μm_eV": 8.87, "direct_absorption_at_589_nm_per_μm": 0, "efficiency_of_an_ideal_solar_cell_0.5_μm_thick_by_direct_absorption_percent": 0.0}, "structure": {"cell": {"a": 7.361, "c": 14.521}, "sites": [["Ba", "3a", 0.0008, 0.1445, 0], ["Ba", "3a", 0.144, 0.5008, 0.5309], ["Mn", "3a", 0.0458, 0.7079, 0.1116], ["Mn", "3a", 0.4391, 0.1338, 0.6057], ["Al", "3a", 0.5018, 0.1758, 0.1279], ["F", "3a", 0.0078, 0.7613, 0.9737], ["F", "3a", -0.0161, 0.6161, 0.2492], ["F", "3a", 0.0831, 0.4274, 0.85], ["F", "3a", 0.1256, 0.0269, 0.8111], ["F", "3a", 0.1638, 0.3672, 0.3029], ["F", "3a", 0.1661, 0.5218, 0.0817], ["F", "3a", 0.2916, 0.2306, 0.1343], ["F", "3a", 0.4086, 0.0444, 0.0232], ["F", "3a", 0.419, 0.2645, 0.4664], ["F", "3a", 0.5543, 0.2242, 0.749], ["F", "3a", 0.564, 0.2767, 0.2447]], "relaxed_in": "r²SCAN+U (U = 1.7 eV on Mn)", "starting_structure": "a calculated one from the Materials Project"}, "ground_state": {"method": "r²SCAN+U", "program": "dft", "energy_above_hull_meV_per_atom": 33, "magnetic_order": "ferrimagnetic"}, "notes_on_the_results": {"notes": ["Every transition is moved up by 1.11 eV, which makes the least direct gap 5.38 eV, as in HSE06. The band gap in HSE06 is 5.31 eV, and without a phonon or the flip of a spin nothing is absorbed between the two.", "The transition across r²SCAN+U's least direct gap, at Γ, is forbidden or nearly so: its Kane energy 2|p|²/m is under 0.01 eV. The first transition at that point whose mean Kane energy is 1 eV or more lies 3.04 eV higher.", "Direct absorption that is under 1 per μm, but can still matter in a thick piece, begins at the least direct gap of 5.38 eV.", "The polarisations' onsets lie close together: their spread, from where one reaches 1 per μm to where all do, is 0.01 eV.", "The remaining notes are on the crystal's structure and ground state.", "Its opposed Mn moments are equal, as in an antiferromagnet, and it counts as ferrimagnetic only because no symmetry relates their sites."]}, "run_times": {"this_property": ["HSE06 single point with band energies (48 atoms, 9 k-points, bands at 4 k-points, spin-polarised): 90 s on 32 vCPUs (AMD EPYC).", "r²SCAN+U single point with independent-particle optics (48 atoms, 72 k-points, 400 bands, k·p interpolation between the k-points, spin-polarised): 3.4 min on 16 vCPUs (AMD EPYC).", "r²SCAN+U single point with independent-particle optics (48 atoms, 72 k-points, 1 k-point for the optics, 143 empty bands, spin-polarised): 3.5 min on 16 vCPUs (AMD EPYC).", "Together these used 2.6 vCPU-hours."]}}